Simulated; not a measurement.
{"formula": "K6IBr3Cl2", "space_group": "C2/m", "property": "band gap", "method": {"name": "HSE06, without phonons or spin–orbit coupling, but for the values that name the coupling", "program": "dft"}, "notes": ["The change that spin–orbit coupling makes to the gap is from HSE06 made self-consistent with it."], "values": {"band_gap_eV": 5.39, "gap_type": "direct", "valence_top_at": "Γ", "conduction_bottom_at": "Γ", "least_direct_gap_eV": 5.39, "band_gap_with_spin_orbit_eV": 5.17, "least_direct_gap_with_spin_orbit_eV": 5.17}, "structure": {"cell": {"a": 7.997, "b": 13.841, "c": 7.993, "beta": 109.59}, "sites": [["K", "4i", 0.2708, 0, 0.7542], ["K", "8j", 0.2406, 0.3233, 0.7523], ["I", "2a", 0, 0, 0], ["Br", "2d", 0, 0.5, 0.5], ["Br", "4h", 0, 0.161, 0.5], ["Cl", "4g", 0, 0.3327, 0]], "relaxed_in": "r²SCAN+rVV10", "starting_structure": "a calculated one from the Alexandria database"}, "ground_state": {"method": "r²SCAN+rVV10", "program": "dft", "energy_above_hull_meV_per_atom": 14, "band_gap_eV": 4.81, "band_gap_with_spin_orbit_eV": 4.62, "magnetic_order": "none"}, "notes_on_the_results": {"on_the_method": {"known_error": "In our tests on ten ionic halides to which it gave 4 to 6 eV, HSE06 was 1.1 to 2.6 eV narrower than the measured band gap."}}, "run_times": {"this_property": ["HSE06 single point with band energies (12 atoms, 18 k-points, bands at 4 k-points): 19 s on 16 vCPUs (Intel Xeon).", "HSE06 single point (12 atoms, 12 k-points): 16 s on 16 vCPUs (Intel Xeon).", "HSE06+SOC single point (12 atoms, 12 k-points): 86 s on 16 vCPUs (Intel Xeon).", "Together these used 32 vCPU-minutes."]}}